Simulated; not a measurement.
{"series": "surface segregation, as the crystal changes (dopant: Si; its sublattice: cation sites; face: (111)B-2×2; cover: none)", "what_changes": "the crystal", "about": "These values are gathered from the members' own records, and the series may have further members that aren't given here. A pair of members is compared in the methods that have both. The methods disagree on it if two put it in opposite orders, each by more than any stated margin, and it's otherwise too close to tell if one is within that margin. Signs are counted likewise. A percentage is null where the mean size is within the margin. Agreement between methods doesn't show that they're right.", "quantities": [{"quantity": "the segregation energy from a deep layer to the lowest site in the outermost layer of the atoms that it replaces, with any cover left in place, in eV", "methods_and_checks": ["Plane-wave PAW DFT on slabs in the DFT code, with no zero-point terms. The structures were relaxed with r²SCAN+rVV10, and any other method is a single point on those. This sort of step missed our check against measurements. Against 6 measured segregation enthalpies on Si(001) and Ge(001), r²SCAN+rVV10 was off by 0.29 eV on average (53% of their mean size), and too low in 4. On the same structures the error was 0.30 eV (53%) in HSE06-D3(BJ), 0.26 eV (47%) in rev-vdW-DF2, 0.28 eV (51%) in RPBE. Of 9 differences over 0.3 eV between those cases, r²SCAN+rVV10 had the right sign in 8, and was off by 0.39 eV (72%) on average. The references are all one laboratory's, from growth that may not have reached equilibrium, and no compound was checked. RPBE has no dispersion term, so can put a state that dispersion binds, as it does a large adsorbed molecule, far too high. The methods' agreement is therefore also counted without it. "], "members": [{"member": "GaAs", "note": "Its own record lists a doubt. The program warned of one of its states in rev-vdW-DF2 and RPBE.", "r²SCAN+rVV10": -0.41, "HSE06-D3(BJ)": -0.5, "rev-vdW-DF2": -0.17, "RPBE": -0.24}, {"member": "InAs", "r²SCAN+rVV10": -0.34, "HSE06-D3(BJ)": -0.39, "rev-vdW-DF2": -0.29, "RPBE": -0.35}], "agreement": {"margin": 0.03, "all methods but RPBE": {"on_each_member's_sign": {"agree": 2, "disagree": 0}, "on_each_pair's_order": {"agree": 0, "disagree": 1}}, "all methods": {"on_each_member's_sign": {"agree": 2, "disagree": 0}, "on_each_pair's_order": {"agree": 0, "disagree": 1}}, "HSE06-D3(BJ) against r²SCAN+rVV10": {"on_each_member's_sign": {"agree": 2, "disagree": 0}, "on_each_pair's_order": {"agree": 1, "disagree": 0}, "mean_difference": -0.07, "mean_absolute_difference_as_percent_of_the_mean_size": 18.7, "mean_absolute_difference_in_changes_between_members_as_percent_of_their_mean_size": 57.1}, "rev-vdW-DF2 against r²SCAN+rVV10": {"on_each_member's_sign": {"agree": 2, "disagree": 0}, "on_each_pair's_order": {"agree": 0, "disagree": 1}, "mean_difference": 0.145, "mean_absolute_difference_as_percent_of_the_mean_size": 38.7, "mean_absolute_difference_in_changes_between_members_as_percent_of_their_mean_size": 271.4}, "RPBE against r²SCAN+rVV10": {"on_each_member's_sign": {"agree": 2, "disagree": 0}, "on_each_pair's_order": {"agree": 0, "disagree": 1}, "mean_difference": 0.08, "mean_absolute_difference_as_percent_of_the_mean_size": 24.0, "mean_absolute_difference_in_changes_between_members_as_percent_of_their_mean_size": 257.1}}}, {"quantity": "the segregation energy from a deep layer to the lowest site in the second outermost layer of the atoms that it replaces, with any cover left in place, in eV", "methods_and_checks": ["Plane-wave PAW DFT on slabs in the DFT code, with no zero-point terms. The structures were relaxed with r²SCAN+rVV10, and any other method is a single point on those. This sort of step missed our check against measurements. Against 6 measured segregation enthalpies on Si(001) and Ge(001), r²SCAN+rVV10 was off by 0.29 eV on average (53% of their mean size), and too low in 4. On the same structures the error was 0.30 eV (53%) in HSE06-D3(BJ), 0.26 eV (47%) in rev-vdW-DF2, 0.28 eV (51%) in RPBE. Of 9 differences over 0.3 eV between those cases, r²SCAN+rVV10 had the right sign in 8, and was off by 0.39 eV (72%) on average. The references are all one laboratory's, from growth that may not have reached equilibrium, and no compound was checked. RPBE has no dispersion term, so can put a state that dispersion binds, as it does a large adsorbed molecule, far too high. The methods' agreement is therefore also counted without it. "], "members": [{"member": "GaAs", "note": "Its own record lists a doubt.", "r²SCAN+rVV10": -0.01, "HSE06-D3(BJ)": 0.0, "rev-vdW-DF2": 0.03, "RPBE": 0.01}, {"member": "InAs", "r²SCAN+rVV10": 0.13, "HSE06-D3(BJ)": 0.14, "rev-vdW-DF2": 0.12, "RPBE": 0.08}], "agreement": {"margin": 0.03, "all methods but RPBE": {"on_each_member's_sign": {"agree": 1, "disagree": 0, "too_close_to_tell": 1}, "on_each_pair's_order": {"agree": 1, "disagree": 0}}, "all methods": {"on_each_member's_sign": {"agree": 1, "disagree": 0, "too_close_to_tell": 1}, "on_each_pair's_order": {"agree": 1, "disagree": 0}}, "HSE06-D3(BJ) against r²SCAN+rVV10": {"on_each_member's_sign": {"agree": 1, "disagree": 0, "too_close_to_tell": 1}, "on_each_pair's_order": {"agree": 1, "disagree": 0}, "mean_difference": 0.01, "mean_absolute_difference_as_percent_of_the_mean_size": 14.3, "mean_absolute_difference_in_changes_between_members_as_percent_of_their_mean_size": 0.0}, "rev-vdW-DF2 against r²SCAN+rVV10": {"on_each_member's_sign": {"agree": 1, "disagree": 0, "too_close_to_tell": 1}, "on_each_pair's_order": {"agree": 1, "disagree": 0}, "mean_difference": 0.015, "mean_absolute_difference_as_percent_of_the_mean_size": 35.7, "mean_absolute_difference_in_changes_between_members_as_percent_of_their_mean_size": 35.7}, "RPBE against r²SCAN+rVV10": {"on_each_member's_sign": {"agree": 1, "disagree": 0, "too_close_to_tell": 1}, "on_each_pair's_order": {"agree": 1, "disagree": 0}, "mean_difference": -0.015, "mean_absolute_difference_as_percent_of_the_mean_size": 50.0, "mean_absolute_difference_in_changes_between_members_as_percent_of_their_mean_size": 50.0}}}]}